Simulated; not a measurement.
{"formula": "LiMn(CO3)2", "space_group": "P-1", "property": "phonon spectrum", "method": {"name": "harmonic phonons by finite displacements in r²SCAN+U", "program": "The DFT code for the forces and phonopy 4.13 for the interpolation, with our own scripts for the force constants and sums", "known_error": "In our tests of r²SCAN on magnetic insulators, mostly with a U, the highest optical frequency at Γ, without any longitudinal shift, was typically 1% from the measured one and at worst 35% (17 crystals), and the entropy, which lacks the spins' part, up to 22% too low (4)."}, "notes": ["The force constants are from frozen waves at 8 distinct wavevectors, on a superlattice that is at least 9 Å across.", "The LO–TO splitting is from Born charges and ε∞ found by perturbation theory with PBEsol+U, on the crystal as relaxed in PBEsol+U, with a U of 3.9 eV on Mn, so the longitudinal modes and the highest frequency are less sure than the rest.", "The optical frequencies at Γ are without the shift of the longitudinal modes.", "The sums over the modes are given whether or not the crystal survives to each temperature, and leave out anharmonicity, thermal expansion and the spins' part.", "On a superlattice under 10 Å across the displacements at 0 K may be off by 5% or more.", "An instability between the calculated wavevectors could be missed, as could a weak one to a uniform strain.", "The Debye temperature is that of a Debye spectrum with the same mean frequency, and can lie far from the usual one, which rests on the sound waves.", "The dispersion's lines are in the reciprocal axes of the conventional cell, and run from Γ up to the wave that doubles the primitive cell. A point with * is interpolated, which is least sure for the lowest branches, and can make a real mode imaginary. At ζ = 0 the longitudinal modes have their shift for that direction. On a superlattice under 10 Å across, a low mode with * can be off by half or more, as one was in our test of HfVGe. Here the interpolation may well make the lowest modes too soft.", "Wavevectors q are in the reciprocal axes of the conventional cell.", "The remaining notes are on the crystal's structure and ground state.", "In our tests on oxides, the gap in r²SCAN with a U missed measured ones by 0.5 eV on average, and was about as often too wide as too narrow.", "r²SCAN+U can choose the wrong magnetic order, or give one to a crystal that really has none."], "caution": "Some of these results are doubtful; see the notes after them.", "values": {"has_imaginary_modes": false, "highest_frequency_cm-1": 1608, "optical_frequencies_at_gamma_cm-1": [184, 191, 200, 212, 218, 250, 267, 277, 288, 308, 314, 364, 384, 401, 457, 707, 720, 722, 738, 842, 847, 1089, 1093, 1313, 1314, 1480, 1513], "highest_longitudinal_frequency_at_gamma_cm-1": 1605, "frequencies_at_zone_boundary_cm-1": {"q = (0, 0, 1/2)": [65, 74, 135, 158, 175, 234, 241, 248, 253, 263, 285, 289, 290, 308, 364, 402, 421, 480, 710, 718, 722, 737, 855, 856, 1089, 1094, 1303, 1324, 1494, 1502], "q = (0, 1/2, 0)": [98, 134, 154, 194, 198, 215, 226, 246, 259, 267, 270, 285, 301, 306, 382, 387, 402, 453, 699, 710, 721, 728, 845, 846, 1087, 1095, 1317, 1347, 1543, 1600], "q = (0, 1/2, 1/2)": [124, 135, 174, 178, 205, 228, 232, 235, 245, 251, 267, 273, 299, 313, 365, 382, 416, 482, 700, 709, 719, 729, 840, 851, 1089, 1093, 1305, 1356, 1514, 1595], "q = (1/2, 0, 0)": [124, 155, 175, 192, 200, 217, 231, 253, 254, 264, 271, 294, 301, 312, 360, 389, 391, 427, 700, 709, 718, 739, 845, 847, 1089, 1094, 1366, 1437, 1514, 1537], "q = (1/2, 1/2, 1/2)": [127, 148, 161, 201, 201, 217, 227, 236, 246, 274, 293, 299, 302, 312, 356, 385, 393, 430, 688, 709, 726, 739, 845, 846, 1089, 1090, 1344, 1425, 1530, 1555], "q = (1/2, 1/2, 0)": [134, 168, 180, 190, 209, 212, 227, 238, 246, 259, 267, 302, 314, 322, 358, 358, 409, 449, 688, 707, 724, 742, 844, 846, 1087, 1093, 1358, 1400, 1518, 1551], "q = (1/2, 0, 1/2)": [143, 155, 168, 193, 193, 216, 224, 233, 240, 283, 286, 289, 296, 321, 368, 380, 393, 444, 696, 713, 720, 736, 844, 847, 1086, 1097, 1342, 1454, 1500, 1543]}, "dispersion_cm-1": {"(ζ, 0, 0)": {"ζ = 0": [0, 0, 0, 184, 191, 204, 212, 220, 254, 272, 288, 299, 308, 314, 366, 384, 429, 489, 707, 722, 722, 738, 842, 847, 1089, 1094, 1313, 1437, 1508, 1513], "ζ = 1/4*": [67, 104, 154, 183, 195, 211, 214, 243, 254, 260, 278, 299, 305, 321, 356, 386, 414, 455, 709, 711, 727, 730, 843, 848, 1091, 1092, 1339, 1439, 1514, 1523], "ζ = 1/2": [124, 155, 175, 192, 200, 217, 231, 253, 254, 264, 271, 294, 301, 312, 360, 389, 391, 427, 700, 709, 718, 739, 845, 847, 1089, 1094, 1366, 1437, 1514, 1537]}, "(0, ζ, 0)": {"ζ = 0": [0, 0, 0, 184, 192, 207, 212, 219, 256, 270, 288, 308, 314, 352, 369, 384, 413, 467, 707, 720, 722, 741, 843, 847, 1089, 1096, 1313, 1320, 1513, 1600], "ζ = 1/4*": [49, 80, 131, 179, 198, 217, 223, 226, 255, 261, 285, 306, 308, 329, 370, 383, 410, 460, 705, 714, 720, 736, 844, 847, 1089, 1094, 1313, 1336, 1528, 1600], "ζ = 1/2": [98, 134, 154, 194, 198, 215, 226, 246, 259, 267, 270, 285, 301, 306, 382, 387, 402, 453, 699, 710, 721, 728, 845, 846, 1087, 1095, 1317, 1347, 1543, 1600]}, "(0, 0, ζ)": {"ζ = 0": [0, 0, 0, 184, 192, 212, 214, 249, 267, 276, 288, 293, 308, 314, 380, 384, 425, 476, 707, 720, 722, 738, 847, 859, 1089, 1094, 1313, 1314, 1483, 1513], "ζ = 1/4*": [43, 49, 91, 171, 189, 213, 226, 249, 266, 276, 281, 291, 298, 311, 371, 394, 424, 478, 709, 719, 722, 738, 850, 859, 1089, 1094, 1306, 1321, 1487, 1509], "ζ = 1/2": [65, 74, 135, 158, 175, 234, 241, 248, 253, 263, 285, 289, 290, 308, 364, 402, 421, 480, 710, 718, 722, 737, 855, 856, 1089, 1094, 1303, 1324, 1494, 1502]}}, "density_of_states": {"bin_width_cm-1": 100, "percent_of_modes": [2, 13, 26, 12, 6, 0, 1, 12, 7, 0, 7, 0, 0, 5, 2, 6, 0]}, "mean_frequency_cm-1": 577, "mean_frequency_by_element_cm-1": {"Li": 283, "Mn": 268, "C": 1004, "O": 535}, "debye_temperature_of_the_mean_frequency_K": 1106, "widest_gap_cm-1": 225, "branch_groups": [{"branches": 18, "range_cm-1": [0, 490], "kinetic_energy_percent": {"O": 60, "Li": 17, "Mn": 16}}, {"branches": 4, "range_cm-1": [688, 742], "kinetic_energy_percent": {"O": 91}}, {"branches": 2, "range_cm-1": [840, 860], "kinetic_energy_percent": {"C": 76, "O": 24}}, {"branches": 2, "range_cm-1": [1085, 1097], "kinetic_energy_percent": {"O": 98}}, {"branches": 2, "range_cm-1": [1302, 1469], "kinetic_energy_percent": {"C": 74, "O": 26}}, {"branches": 2, "range_cm-1": [1477, 1608], "kinetic_energy_percent": {"C": 71, "O": 29}}], "zero_point_energy_meV_per_atom": 107.3, "vibrational_free_energy_meV_per_atom": {"50 K": 107, "100 K": 106, "200 K": 100, "298 K": 89, "600 K": 23, "1000 K": -113}, "vibrational_entropy_J_per_K_mol_atoms": {"50 K": 0.5, "100 K": 2.8, "200 K": 8.8, "298 K": 14.2, "600 K": 26.8, "1000 K": 38.0}, "isochoric_heat_capacity_J_per_K_mol_atoms": {"50 K": 1.4, "100 K": 5.7, "200 K": 11.7, "298 K": 15.2, "600 K": 20.5, "1000 K": 23.0}, "isochoric_specific_heat_at_298_K_J_per_g_K": 0.833, "mean_on_site_force_constant_N_per_m": {"Li": 37, "Mn": 307, "C": 878, "O": 404}, "rms_displacement_along_one_axis_at_298_K_Å": null, "rms_displacement_along_one_axis_at_0_K_Å": {"Li": 0.098, "Mn": 0.04, "C": 0.05, "O": 0.057}, "rms_displacement_by_axis_at_298_K_Å": null}, "structure": {"cell": {"a": 4.531, "b": 4.646, "c": 5.608, "alpha": 68.12, "beta": 66.43, "gamma": 61.99}, "sites": [["Li", "1a", 0, 0, 0], ["Mn", "1h", 0.5, 0.5, 0.5], ["C", "2i", 0.2308, 0.2534, 0.2639], ["O", "2i", 0.0505, 0.4784, 0.7294], ["O", "2i", 0.2426, 0.9847, 0.2483], ["O", "2i", 0.4931, 0.73, 0.7327]], "relaxed_in": "r²SCAN+U (U = 1.7 eV on Mn)", "starting_structure": "a calculated one from the Materials Project"}, "ground_state": {"method": "r²SCAN+U", "program": "dft", "energy_above_hull_meV_per_atom": 0, "magnetic_order": "antiferromagnetic"}, "notes_on_the_results": {"notes": ["The zone's boundary is listed only where a wave doubles the cell. The softest mode there has 51% of its kinetic energy on O, 36% on Mn and 13% on C, and moves the atoms mostly along b.", "In the interpolation, a few waves near zero frequency give 19% of the atoms' mass-weighted mean square displacement when warm. So the displacements at 298 K are unsettled and may be far off, and those at 0 K and the sums at 50 to 200 K are less sure than the rest.", "The forces are those of its calculated antiferromagnetic order at 0 K."]}, "run_times": {"this_property": ["r²SCAN+U single point, 151 runs (spin-polarised): from 10 s (20 atoms, 192 k-points) to 1.8 min (40 atoms, 96 k-points) on 16 vCPUs, summing to 1.8 h.", "PBEsol+U single point, 4 runs (20 atoms, spin-polarised): from 11 s (36 k-points, light settings) to 25 s (60 k-points) on 4 vCPUs (Intel Xeon), summing to 71 s.", "PBEsol+U single point (20 atoms, 200 k-points, spin-polarised): 26 s on 16 vCPUs (Intel Xeon).", "PBEsol+U search for the lowest filling of the orbitals, 2 runs (20 atoms, 18 k-points, spin-polarised, light settings): 7 to 9 s each on 4 vCPUs (Intel Xeon).", "PBEsol+U relaxation (20 atoms, 60 k-points, spin-polarised, 7 steps): 17 s on 16 vCPUs (Intel Xeon).", "PBEsol+U single point with band energies, 3 runs (20 atoms, 200 k-points, spin-polarised): from 13 s (bands at 201 k-points) to 22 s (bands at 75 k-points) on 16 vCPUs, summing to 55 s.", "PBEsol+U DFPT permittivity and Born charges with their ground state (20 atoms, 140 k-points, further k-points of its own for the field's response, spin-polarised): 27 s on 16 vCPUs (AMD EPYC).", "phonopy, phonon spectrum and thermal properties from given force constants (10 atoms): 7 s on 4 vCPUs (AMD EPYC).", "phonopy, phonon density of states from given force constants (10 atoms): 4 s on 4 vCPUs (AMD EPYC).", "phonopy, phonon dispersion from given force constants (10 atoms): 2 s on 4 vCPUs (AMD EPYC).", "Together these used 30 vCPU-hours."]}}